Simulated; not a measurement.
{"material": "amorphous Y₂O₃ on In₂AsP", "family": "amorphous insulators on silicon, germanium and other cubic channels", "design": {"channel": "In2AsP", "host": "Y", "guest": null, "share": 0.1, "nitrogen": 0}, "what": "one periodic stack of amorphous Y₂O₃ and In₂AsP(001), with two interfaces", "formula": "In48Y56As20O96P20", "method": "A stack is periodic, with two abrupt interfaces on In₂AsP(001), and has no native oxide, interlayer, hydrogen or fixed charge. Both of the channel's faces end in In. The insulator has just enough extra anions to take the electrons of the faces' cut bonds. The channel is an unstrained, ordered cell of eight atoms, and not a random alloy. The insulator was melted and quenched between the faces by the learned potential PET-MAD, with every mass set to 25 u, under restraints that keep the channel whole, its back bonds free of anions, the anions apart and the film unpolarised. Then r²SCAN relaxed it for up to about eight steps at one k-point, with the channel's inner planes held, and lined up the two sides by the potentials at their atoms. The insulator's edges are medians over 6 cells of the glass alone, which PET-MAD quenched and r²SCAN relaxed. They are from PBE0 with 1/ε∞ of exact exchange, in one snapshot of PET-MAD's zero-point and 300 K vibrations. The channel's edges are HSE06's at r²SCAN's lattice, with the valence edge raised as spin–orbit coupling raises r²SCAN's. The code is our DFT code, but for the channel's lattice and spin–orbit shift and the glass's ε∞, which are VASP's.", "check_against_measurements": {"summary": "This method failed its check, against internal photoemission from one group on 12 channels and photoemission from seven groups on silicon. Between channels, a change in the insulator's conduction edge over the channel's valence edge was 0.68 eV off (root mean square), where 0.5 was allowed and predicting no change gives 0.70. A change of insulator was 0.69 eV off for electrons, against 0.64, and 0.87 for holes, against 0.92. Without silica, both were about twice as far off as predicting no change. Against internal photoemission, the conduction edges of insulators other than silica lay 0.5 eV too low on silicon, on average, and 0.5 eV too high on germanium. Barriers for holes were 0.7 eV too high on average, and Al₂O₃'s and HfO₂'s on silicon 0.9 to 2.3 eV too high. Nine of the alloy channels weren't compared, SiGe among them. The channel's gap, which the barrier for electrons subtracts, is unchecked, as are the density, the permittivity and the bonds.", "properties": {}}, "caveats": ["The potential feels no long-range field, and it sets where the ions near the interface end up, and so the interface's dipole. Melting eight pairs again in r²SCAN moved their mean barriers by up to 0.7 eV, and the standard errors leave that out.", "A stack has a gap if r²SCAN gives it over 0.3 eV at its one k-point. The others are averaged in, and the mean is unsound if they are the majority.", "By our own rule, a cell is partly crystallised if its cations' strongest Bragg peak is over half a perfect crystal's. Glassy ones have 0.15 to 0.4 of it, and some lie between.", "The hybrid's gaps of these glasses can miss those of real films by about 2 eV either way. Silica's is 9.9 eV against a measured 8.9 (Afanas'ev and Stesmans, 2000)."], "this_stack": {"electron_barrier_ev": 2.468, "hole_barrier_ev": 2.252, "r2scan_gap_at_one_k_point_ev": 1.51}, "mean_of_all_stacks": {"electron_barrier_ev": 2.58, "hole_barrier_ev": 2.14, "percent_with_a_gap": 90.0}, "partly_crystallised": false, "strongest_bragg_peak_of_the_cations": 0.249, "mean_atom_of_the_channel_faces": {"bonds_to_insulator_anions": 2.312, "bonds_to_insulator_cations": 0.125, "bonds_along_the_face": 0.0, "share_with_under_four_bonds": 0.0}, "largest_force_left_ev_angstrom": 0.069, "quench_ps": 14.1, "structure_from_learned_potential": {"lattice_angstrom": [[12.012, 0.0, 0.0], [0.0, 12.012, 0.0], [0.0, 0.0, 32.711]], "sites_fractional": [["In", 0.0208, 0.0253, 0.4485], ["In", 0.2664, 0.2989, 0.4621], ["In", 0.0375, 0.5438, 0.4588], ["In", 0.2663, 0.7817, 0.4679], ["In", 0.4951, 0.9892, 0.4561], ["In", 0.7007, 0.2183, 0.4621], ["In", 0.5058, 0.4908, 0.4459], ["In", 0.8022, 0.8033, 0.4631], ["P", 0.1268, 0.3903, 0.4142], ["As", 0.364, 0.1324, 0.4177], ["P", 0.1392, 0.8802, 0.4131], ["As", 0.3827, 0.6466, 0.4143], ["P", 0.6312, 0.3606, 0.4089], ["As", 0.8698, 0.1455, 0.4141], ["P", 0.639, 0.8787, 0.4153], ["As", 0.8792, 0.6391, 0.4167], ["In", 0.0094, 0.2609, 0.3676], ["In", 0.2504, 0.0064, 0.3665], ["In", 0.0112, 0.7552, 0.3676], ["In", 0.2558, 0.5127, 0.3684], ["In", 0.498, 0.2432, 0.3664], ["In", 0.7518, 0.0067, 0.3672], ["In", 0.5142, 0.7569, 0.3671], ["In", 0.7515, 0.5043, 0.3683], ["P", 0.125, 0.125, 0.3213], ["As", 0.375, 0.375, 0.3213], ["P", 0.125, 0.625, 0.3213], ["As", 0.375, 0.875, 0.3213], ["P", 0.625, 0.125, 0.3213], ["As", 0.875, 0.375, 0.3213], ["P", 0.625, 0.625, 0.3213], ["As", 0.875, 0.875, 0.3213], ["In", 0.004, 0.0, 0.2754], ["In", 0.246, 0.25, 0.2754], ["In", 0.004, 0.5, 0.2754], ["In", 0.246, 0.75, 0.2754], ["In", 0.504, 0.0, 0.2754], ["In", 0.746, 0.25, 0.2754], ["In", 0.504, 0.5, 0.2754], ["In", 0.746, 0.75, 0.2754], ["P", 0.125, 0.375, 0.2295], ["As", 0.375, 0.125, 0.2295], ["P", 0.125, 0.875, 0.2295], ["As", 0.375, 0.625, 0.2295], ["P", 0.625, 0.375, 0.2295], ["As", 0.875, 0.125, 0.2295], ["P", 0.625, 0.875, 0.2295], ["As", 0.875, 0.625, 0.2295], ["In", 0.004, 0.25, 0.1836], ["In", 0.246, 0.0, 0.1836], ["In", 0.004, 0.75, 0.1836], ["In", 0.246, 0.5, 0.1836], ["In", 0.504, 0.25, 0.1836], ["In", 0.746, 0.0, 0.1836], ["In", 0.504, 0.75, 0.1836], ["In", 0.746, 0.5, 0.1836], ["P", 0.125, 0.125, 0.1377], ["As", 0.375, 0.375, 0.1377], ["P", 0.125, 0.625, 0.1377], ["As", 0.375, 0.875, 0.1377], ["P", 0.625, 0.125, 0.1377], ["As", 0.875, 0.375, 0.1377], ["P", 0.625, 0.625, 0.1377], ["As", 0.875, 0.875, 0.1377], ["In", 0.0054, 0.9984, 0.0896], ["In", 0.2458, 0.249, 0.0918], ["In", 0.9993, 0.5063, 0.0907], ["In", 0.2464, 0.7487, 0.0901], ["In", 0.5026, 0.0015, 0.0919], ["In", 0.7511, 0.2462, 0.0914], ["In", 0.5053, 0.4988, 0.0928], ["In", 0.754, 0.7421, 0.0904], ["P", 0.1273, 0.3799, 0.0455], ["As", 0.3767, 0.1288, 0.045], ["P", 0.1131, 0.8617, 0.0432], ["As", 0.3921, 0.6318, 0.0454], ["P", 0.6126, 0.3583, 0.0489], ["As", 0.8893, 0.1371, 0.0398], ["P", 0.6294, 0.8733, 0.0474], ["As", 0.8685, 0.6141, 0.0375], ["In", 0.9948, 0.2963, 0.9925], ["In", 0.2473, 0.9924, 0.0047], ["In", 0.0303, 0.7059, 0.9879], ["In", 0.2661, 0.4962, 0.0045], ["In", 0.5167, 0.2265, 0.9909], ["In", 0.7486, 0.0004, 0.0032], ["In", 0.5011, 0.781, 0.9937], ["In", 0.7227, 0.4614, 0.9962], ["O", 0.2045, 0.1865, 0.6203], ["Y", 0.7322, 0.2276, 0.9253], ["O", 0.0046, 0.2282, 0.5651], ["Y", 0.005, 0.9725, 0.9352], ["O", 0.3996, 0.8092, 0.8216], ["O", 0.8075, 0.7519, 0.6996], ["O", 0.6916, 0.919, 0.7464], ["O", 0.0158, 0.6292, 0.6987], ["O", 0.172, 0.6377, 0.4786], ["Y", 0.1739, 0.1565, 0.5542], ["O", 0.192, 0.5656, 0.7862], ["Y", 0.8323, 0.1664, 0.5652], ["O", 0.8954, 0.9966, 0.5782], ["O", 0.0065, 0.9161, 0.6827], ["Y", 0.8515, 0.5803, 0.7293], ["Y", 0.7691, 0.9682, 0.8706], ["O", 0.7482, 0.9655, 0.6493], ["Y", 0.5372, 0.6246, 0.7369], ["O", 0.3842, 0.8809, 0.9011], ["Y", 0.6346, 0.1143, 0.6484], ["Y", 0.8494, 0.4992, 0.9092], ["Y", 0.9962, 0.2319, 0.8813], ["O", 0.3019, 0.006, 0.6923], ["O", 0.5106, 0.9772, 0.6623], ["O", 0.6983, 0.5694, 0.9456], ["O", 0.4943, 0.2141, 0.6227], ["O", 0.0463, 0.8675, 0.7684], ["O", 0.2006, 0.8353, 0.5307], ["O", 0.3618, 0.0579, 0.5681], ["O", 0.8966, 0.7131, 0.7777], ["O", 0.0807, 0.092, 0.774], ["Y", 0.3561, 0.099, 0.6383], ["Y", 0.0095, 0.916, 0.535], ["O", 0.8366, 0.992, 0.8102], ["O", 0.3509, 0.8648, 0.9857], ["O", 0.1189, 0.0921, 0.8645], ["O", 0.5467, 0.6916, 0.671], ["O", 0.8209, 0.7565, 0.6078], ["Y", 0.911, 0.0611, 0.6604], ["O", 0.013, 0.5248, 0.8726], ["Y", 0.6675, 0.4333, 0.543], ["O", 0.9251, 0.6626, 0.934], ["O", 0.224, 0.3048, 0.5249], ["O", 0.8665, 0.0668, 0.7239], ["Y", 0.5482, 0.8834, 0.7913], ["O", 0.1595, 0.5963, 0.9679], ["O", 0.6603, 0.0791, 0.5774], ["O", 0.1635, 0.0642, 0.9546], ["O", 0.7414, 0.5194, 0.8522], ["O", 0.7991, 0.2618, 0.7611], ["Y", 0.4943, 0.6587, 0.6086], ["Y", 0.5165, 0.0181, 0.9184], ["O", 0.6341, 0.1356, 0.8815], ["Y", 0.7712, 0.6772, 0.8228], ["O", 0.5424, 0.0761, 0.7869], ["O", 0.8799, 0.1037, 0.9094], ["O", 0.2926, 0.0312, 0.7805], ["O", 0.7414, 0.7701, 0.8808], ["Y", 0.0997, 0.6975, 0.7518], ["Y", 0.2556, 0.1869, 0.9161], ["Y", 0.9722, 0.2191, 0.7507], ["Y", 0.162, 0.2921, 0.6725], ["O", 0.6025, 0.8556, 0.9436], ["Y", 0.5361, 0.7662, 0.8829], ["O", 0.1506, 0.324, 0.7592], ["O", 0.2221, 0.6349, 0.8853], ["O", 0.849, 0.4454, 0.5836], ["Y", 0.1905, 0.5573, 0.6357], ["Y", 0.4911, 0.4838, 0.9245], ["O", 0.1906, 0.5097, 0.5701], ["O", 0.6037, 0.3487, 0.9539], ["O", 0.589, 0.9288, 0.8584], ["Y", 0.0373, 0.4047, 0.5636], ["Y", 0.3007, 0.9443, 0.8449], ["Y", 0.5633, 0.497, 0.8251], ["Y", 0.5073, 0.2182, 0.8371], ["Y", 0.3215, 0.6504, 0.8275], ["O", 0.6227, 0.3319, 0.8004], ["O", 0.3747, 0.2624, 0.7826], ["O", 0.5741, 0.1181, 0.4882], ["O", 0.5117, 0.3531, 0.5527], ["Y", 0.6593, 0.3615, 0.7318], ["O", 0.6849, 0.5379, 0.7614], ["O", 0.8351, 0.3271, 0.8823], ["Y", 0.3572, 0.4645, 0.545], ["Y", 0.2882, 0.7534, 0.9375], ["O", 0.0667, 0.4156, 0.6333], ["O", 0.0989, 0.0582, 0.5044], ["O", 0.9025, 0.9318, 0.4813], ["Y", 0.7646, 0.7506, 0.9461], ["Y", 0.0741, 0.4398, 0.8114], ["O", 0.6439, 0.5999, 0.5697], ["O", 0.9218, 0.4779, 0.7802], ["Y", 0.8079, 0.3683, 0.8163], ["O", 0.2638, 0.447, 0.6851], ["O", 0.605, 0.7101, 0.8075], ["Y", 0.3174, 0.4182, 0.7503], ["O", 0.0791, 0.684, 0.6111], ["Y", 0.1611, 0.9636, 0.7314], ["O", 0.5498, 0.8224, 0.5719], ["Y", 0.5654, 0.7036, 0.5166], ["Y", 0.8745, 0.8809, 0.7436], ["Y", 0.3755, 0.8373, 0.6836], ["O", 0.9865, 0.5265, 0.5191], ["O", 0.414, 0.1551, 0.9451], ["O", 0.1791, 0.3334, 0.861], ["O", 0.1553, 0.8331, 0.8426], ["O", 0.2269, 0.7892, 0.7196], ["Y", 0.7246, 0.8978, 0.5821], ["O", 0.4068, 0.6448, 0.5426], ["Y", 0.1249, 0.6679, 0.5437], ["Y", 0.519, 0.1695, 0.5528], ["O", 0.977, 0.2778, 0.818], ["Y", 0.1689, 0.4691, 0.911], ["O", 0.737, 0.7761, 0.5212], ["O", 0.9949, 0.2276, 0.6826], ["O", 0.6411, 0.1038, 0.9686], ["O", 0.9477, 0.887, 0.8792], ["Y", 0.8369, 0.6414, 0.5596], ["O", 0.7407, 0.2712, 0.5203], ["O", 0.8029, 0.2035, 0.6304], ["O", 0.494, 0.8082, 0.7336], ["O", 0.3874, 0.5053, 0.6147], ["O", 0.4995, 0.3769, 0.8705], ["O", 0.7898, 0.436, 0.6914], ["O", 0.0849, 0.3048, 0.9367], ["O", 0.3528, 0.1252, 0.8621], ["O", 0.9672, 0.7468, 0.5337], ["Y", 0.8863, 0.3627, 0.6452], ["O", 0.6186, 0.5398, 0.4908], ["O", 0.6055, 0.1872, 0.7115], ["O", 0.4226, 0.5462, 0.7822], ["O", 0.3419, 0.2352, 0.6898], ["Y", 0.4307, 0.373, 0.6568], ["O", 0.4644, 0.5999, 0.8679], ["O", 0.8542, 0.9035, 0.966], ["Y", 0.6469, 0.8457, 0.6869], ["Y", 0.713, 0.0995, 0.7614], ["O", 0.3814, 0.4163, 0.4788], ["O", 0.4226, 0.8574, 0.4912], ["Y", 0.2121, 0.191, 0.8092], ["O", 0.4553, 0.6705, 0.9448], ["O", 0.3237, 0.4261, 0.9473], ["Y", 0.417, 0.123, 0.7397], ["Y", 0.9569, 0.757, 0.6533], ["O", 0.4999, 0.4434, 0.7111], ["O", 0.8531, 0.3728, 0.9649], ["Y", 0.0505, 0.7233, 0.8836], ["Y", 0.3688, 0.868, 0.5606], ["O", 0.3488, 0.7784, 0.6201], ["Y", 0.0254, 0.966, 0.8244], ["O", 0.1063, 0.8121, 0.9394]]}, "structure_after_r2scan": {"lattice_angstrom": [[12.012, 0.0, 0.0], [0.0, 12.012, 0.0], [0.0, 0.0, 32.711]], "sites_fractional": [["In", 0.0151, 0.0205, 0.4499], ["In", 0.2649, 0.2954, 0.4623], ["In", 0.033, 0.5395, 0.459], ["In", 0.2609, 0.7768, 0.4693], ["In", 0.4919, 0.9831, 0.4567], ["In", 0.6938, 0.2134, 0.4633], ["In", 0.5027, 0.4871, 0.4458], ["In", 0.798, 0.8006, 0.4646], ["P", 0.125, 0.3869, 0.4144], ["As", 0.3621, 0.1283, 0.4184], ["P", 0.1352, 0.8771, 0.414], ["As", 0.3796, 0.6442, 0.4151], ["P", 0.6295, 0.3573, 0.4092], ["As", 0.8672, 0.1447, 0.4156], ["P", 0.6374, 0.8768, 0.4154], ["As", 0.8753, 0.6376, 0.4173], ["In", 0.0071, 0.2578, 0.3678], ["In", 0.2474, 0.0031, 0.367], ["In", 0.0081, 0.7527, 0.3681], ["In", 0.2542, 0.5108, 0.3688], ["In", 0.4956, 0.2404, 0.3668], ["In", 0.7514, 0.006, 0.3679], ["In", 0.5119, 0.7546, 0.3677], ["In", 0.75, 0.5024, 0.3687], ["P", 0.125, 0.125, 0.3213], ["As", 0.375, 0.375, 0.3213], ["P", 0.125, 0.625, 0.3213], ["As", 0.375, 0.875, 0.3213], ["P", 0.625, 0.125, 0.3213], ["As", 0.875, 0.375, 0.3213], ["P", 0.625, 0.625, 0.3213], ["As", 0.875, 0.875, 0.3213], ["In", 0.004, 0.0, 0.2754], ["In", 0.246, 0.25, 0.2754], ["In", 0.004, 0.5, 0.2754], ["In", 0.246, 0.75, 0.2754], ["In", 0.504, 0.0, 0.2754], ["In", 0.746, 0.25, 0.2754], ["In", 0.504, 0.5, 0.2754], ["In", 0.746, 0.75, 0.2754], ["P", 0.125, 0.375, 0.2295], ["As", 0.375, 0.125, 0.2295], ["P", 0.125, 0.875, 0.2295], ["As", 0.375, 0.625, 0.2295], ["P", 0.625, 0.375, 0.2295], ["As", 0.875, 0.125, 0.2295], ["P", 0.625, 0.875, 0.2295], ["As", 0.875, 0.625, 0.2295], ["In", 0.004, 0.25, 0.1836], ["In", 0.246, 0.0, 0.1836], ["In", 0.004, 0.75, 0.1836], ["In", 0.246, 0.5, 0.1836], ["In", 0.504, 0.25, 0.1836], ["In", 0.746, 0.0, 0.1836], ["In", 0.504, 0.75, 0.1836], ["In", 0.746, 0.5, 0.1836], ["P", 0.125, 0.125, 0.1377], ["As", 0.375, 0.375, 0.1377], ["P", 0.125, 0.625, 0.1377], ["As", 0.375, 0.875, 0.1377], ["P", 0.625, 0.125, 0.1377], ["As", 0.875, 0.375, 0.1377], ["P", 0.625, 0.625, 0.1377], ["As", 0.875, 0.875, 0.1377], ["In", 0.0046, 0.9976, 0.0893], ["In", 0.2462, 0.2479, 0.0918], ["In", 0.9994, 0.5055, 0.0904], ["In", 0.2459, 0.7481, 0.0898], ["In", 0.5024, 0.0008, 0.0917], ["In", 0.7509, 0.2457, 0.091], ["In", 0.5048, 0.4989, 0.0928], ["In", 0.7542, 0.7414, 0.0901], ["P", 0.1243, 0.3757, 0.0458], ["As", 0.3733, 0.1249, 0.0449], ["P", 0.1087, 0.8572, 0.0435], ["As", 0.3895, 0.629, 0.0451], ["P", 0.6066, 0.3533, 0.0495], ["As", 0.8858, 0.1337, 0.0394], ["P", 0.6255, 0.8694, 0.0475], ["As", 0.8654, 0.6099, 0.0378], ["In", 0.9892, 0.293, 0.9929], ["In", 0.2427, 0.9875, 0.0052], ["In", 0.0228, 0.7011, 0.9876], ["In", 0.2612, 0.4934, 0.0047], ["In", 0.5114, 0.2213, 0.9905], ["In", 0.7445, 0.9953, 0.0031], ["In", 0.4967, 0.7765, 0.9933], ["In", 0.7159, 0.4545, 0.9964], ["O", 0.1991, 0.178, 0.6204], ["Y", 0.7257, 0.221, 0.9254], ["O", 0.9983, 0.2215, 0.5651], ["Y", 0.9997, 0.9675, 0.9345], ["O", 0.3938, 0.8006, 0.8237], ["O", 0.7979, 0.7424, 0.6995], ["O", 0.6843, 0.9106, 0.7469], ["O", 0.0066, 0.6226, 0.6998], ["O", 0.1687, 0.6306, 0.4792], ["Y", 0.1697, 0.1509, 0.5541], ["O", 0.1826, 0.5603, 0.7873], ["Y", 0.8259, 0.1587, 0.5657], ["O", 0.8902, 0.9901, 0.5805], ["O", 0.9971, 0.9063, 0.6832], ["Y", 0.843, 0.5724, 0.7294], ["Y", 0.7611, 0.9624, 0.8711], ["O", 0.7406, 0.9567, 0.6503], ["Y", 0.529, 0.6176, 0.7378], ["O", 0.3761, 0.8757, 0.9018], ["Y", 0.6282, 0.1061, 0.6491], ["Y", 0.8416, 0.4928, 0.9094], ["Y", 0.99, 0.2265, 0.8817], ["O", 0.2929, 0.9975, 0.6924], ["O", 0.5029, 0.9713, 0.664], ["O", 0.692, 0.5652, 0.9466], ["O", 0.4878, 0.2054, 0.6236], ["O", 0.0367, 0.8615, 0.7689], ["O", 0.1945, 0.8281, 0.5316], ["O", 0.3562, 0.0505, 0.5689], ["O", 0.8881, 0.7065, 0.7777], ["O", 0.0743, 0.0848, 0.775], ["Y", 0.3504, 0.0899, 0.6388], ["Y", 0.0034, 0.91, 0.5365], ["O", 0.8275, 0.9886, 0.811], ["O", 0.3452, 0.859, 0.9862], ["O", 0.1104, 0.084, 0.8654], ["O", 0.5344, 0.6863, 0.6717], ["O", 0.8163, 0.7492, 0.6074], ["Y", 0.9038, 0.0527, 0.6606], ["O", 0.0061, 0.5166, 0.8734], ["Y", 0.6593, 0.427, 0.5437], ["O", 0.9183, 0.6561, 0.9341], ["O", 0.2224, 0.2986, 0.525], ["O", 0.8602, 0.0589, 0.7245], ["Y", 0.5405, 0.8761, 0.7919], ["O", 0.1535, 0.5918, 0.9684], ["O", 0.6539, 0.0711, 0.5784], ["O", 0.1578, 0.0577, 0.9549], ["O", 0.7327, 0.5124, 0.8525], ["O", 0.7928, 0.254, 0.7616], ["Y", 0.4866, 0.6526, 0.609], ["Y", 0.5091, 0.0111, 0.9184], ["O", 0.6278, 0.128, 0.8819], ["Y", 0.7625, 0.6697, 0.8225], ["O", 0.5353, 0.0681, 0.7874], ["O", 0.8732, 0.0981, 0.9098], ["O", 0.2863, 0.022, 0.781], ["O", 0.7317, 0.7623, 0.8802], ["Y", 0.0894, 0.6905, 0.7529], ["Y", 0.2491, 0.1803, 0.9166], ["Y", 0.9655, 0.2107, 0.751], ["Y", 0.155, 0.2827, 0.6718], ["O", 0.5961, 0.8512, 0.9436], ["Y", 0.5264, 0.7594, 0.883], ["O", 0.145, 0.3166, 0.7606], ["O", 0.2153, 0.6287, 0.8859], ["O", 0.8432, 0.438, 0.5843], ["Y", 0.1853, 0.5477, 0.635], ["Y", 0.4847, 0.4776, 0.9244], ["O", 0.1834, 0.5015, 0.5697], ["O", 0.5983, 0.3433, 0.954], ["O", 0.5809, 0.9222, 0.8586], ["Y", 0.0285, 0.3981, 0.5636], ["Y", 0.2927, 0.9369, 0.8453], ["Y", 0.5554, 0.4878, 0.8252], ["Y", 0.5003, 0.2097, 0.837], ["Y", 0.3138, 0.6422, 0.8278], ["O", 0.6162, 0.3231, 0.8007], ["O", 0.3688, 0.2531, 0.7827], ["O", 0.5691, 0.1117, 0.4895], ["O", 0.5043, 0.3471, 0.5549], ["Y", 0.6523, 0.3527, 0.7321], ["O", 0.6771, 0.5289, 0.7617], ["O", 0.8284, 0.3208, 0.8826], ["Y", 0.351, 0.4594, 0.5451], ["Y", 0.2807, 0.7476, 0.9381], ["O", 0.06, 0.4067, 0.6332], ["O", 0.0938, 0.0505, 0.5059], ["O", 0.8953, 0.9306, 0.4835], ["Y", 0.7577, 0.745, 0.945], ["Y", 0.0677, 0.4324, 0.8117], ["O", 0.6369, 0.5928, 0.5708], ["O", 0.9143, 0.4726, 0.7811], ["Y", 0.8016, 0.3613, 0.8165], ["O", 0.2567, 0.4372, 0.6847], ["O", 0.5966, 0.7013, 0.8066], ["Y", 0.3116, 0.4074, 0.7495], ["O", 0.0705, 0.6737, 0.6111], ["Y", 0.1549, 0.9559, 0.7328], ["O", 0.5438, 0.8143, 0.5734], ["Y", 0.5584, 0.6984, 0.5172], ["Y", 0.8666, 0.8723, 0.7425], ["Y", 0.3667, 0.8282, 0.6843], ["O", 0.98, 0.5217, 0.5193], ["O", 0.407, 0.1477, 0.9457], ["O", 0.1719, 0.3265, 0.8615], ["O", 0.1471, 0.8272, 0.8429], ["O", 0.2195, 0.781, 0.7212], ["Y", 0.7181, 0.89, 0.5828], ["O", 0.3987, 0.6405, 0.543], ["Y", 0.1178, 0.6607, 0.5439], ["Y", 0.5125, 0.163, 0.5539], ["O", 0.9701, 0.2704, 0.8182], ["Y", 0.1624, 0.4626, 0.9115], ["O", 0.7297, 0.7708, 0.522], ["O", 0.9889, 0.2186, 0.6828], ["O", 0.6353, 0.098, 0.9689], ["O", 0.9386, 0.8791, 0.8792], ["Y", 0.8307, 0.6346, 0.559], ["O", 0.7327, 0.265, 0.5216], ["O", 0.7964, 0.1955, 0.6308], ["O", 0.4851, 0.8012, 0.7345], ["O", 0.3787, 0.4994, 0.6151], ["O", 0.4914, 0.3683, 0.8707], ["O", 0.7839, 0.4267, 0.6919], ["O", 0.0786, 0.299, 0.9373], ["O", 0.3449, 0.1176, 0.8623], ["O", 0.9605, 0.7415, 0.5327], ["Y", 0.8801, 0.3542, 0.6454], ["O", 0.6116, 0.5345, 0.4921], ["O", 0.5991, 0.1786, 0.7122], ["O", 0.4145, 0.5371, 0.7824], ["O", 0.3354, 0.2275, 0.6903], ["Y", 0.4233, 0.3649, 0.6564], ["O", 0.457, 0.5913, 0.8679], ["O", 0.8483, 0.8975, 0.9655], ["Y", 0.6374, 0.8382, 0.6876], ["Y", 0.7071, 0.0911, 0.7623], ["O", 0.3806, 0.411, 0.4795], ["O", 0.4202, 0.8512, 0.4921], ["Y", 0.2061, 0.1836, 0.8097], ["O", 0.4484, 0.6652, 0.9446], ["O", 0.3182, 0.4214, 0.948], ["Y", 0.4113, 0.1139, 0.7397], ["Y", 0.9494, 0.7477, 0.6534], ["O", 0.4919, 0.4348, 0.7112], ["O", 0.8472, 0.3683, 0.9654], ["Y", 0.0434, 0.7163, 0.8837], ["Y", 0.3627, 0.8608, 0.5612], ["O", 0.341, 0.7733, 0.6204], ["Y", 0.0158, 0.9598, 0.8247], ["O", 0.0989, 0.8064, 0.9395]]}, "definitions": "The barrier for holes is the channel's valence edge less the insulator's, and that for electrons is the insulator's conduction edge less the channel's. By our own rule, the glass's valence edge passes over one filled level for every 20 anions, which in oxides usually puts it 0.2 to 0.7 eV under the highest, and with nitrogen can put it further. Its conduction edge passes over up to as many empty levels that are spread over fewer than ten atoms.", "run_times": ["r²SCAN and HSE06 on the channel's crystal in our DFT code (8 atoms): 118 s on 16 vCPUs (AMD EPYC).", "melt, quench and vibrations of the glass with PET-MAD, 6 runs (100 atoms): 794 to 1,457 s each on 4 vCPUs (AMD EPYC, Intel Xeon).", "r²SCAN relaxation of the glass in our DFT code, 6 runs (100 atoms): 71 to 793 s each on 16 vCPUs (AMD EPYC, Intel Xeon).", "levels of the glass in our DFT code, once with HSE06 and twice with dielectric-dependent PBE0, 6 runs (100 atoms): 268 to 374 s each on 16 vCPUs (AMD EPYC, Intel Xeon).", "melt and quench of the insulator on the channel with PET-MAD, 10 runs (240 atoms): 604 to 1,366 s each on 16 vCPUs (AMD EPYC, Intel Xeon).", "r²SCAN relaxation of the stack in our DFT code, 10 runs (240 atoms): 256 to 524 s each on 16 vCPUs (AMD EPYC, Intel Xeon)."]}